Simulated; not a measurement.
{"formula": "LiTl4F5", "space_group": "I4/m", "property": "Bader charges", "method": {"name": "r²SCAN, with Bader's analysis of the density", "program": "our DFT code", "known_error": "In our tests on over 100 crystals, our DFT code's and VASP's mean charges of an element differed by 0.01 e in the median, and by about 0.3 e at most, in perchlorates, where our DFT code's match a calculation with all the electrons."}, "notes": ["A Bader charge is not an oxidation state: in a salt it's usually smaller, and in an alloy it also counts how the atoms share the space.", "Our own script averages the atoms' charges, and gives any maximum of the density on a bond between two like atoms of a non-metal or metalloid to those atoms.", "The values leave out spin–orbit coupling.", "The remaining notes are on the crystal's structure and ground state.", "Without spin–orbit coupling, the gap in r²SCAN of a halide of Tl or Pb is typically about 10% too narrow.", "With spin–orbit coupling a gap in r²SCAN is usually too narrow, so it needn't be nearer the real one than the gap without."], "values": {"mean_charges_e": {"Li": 0.92, "Tl": 0.8, "F": -0.82}, "mean_basin_volumes_Å3": {"Li": 2.9, "Tl": 27.9, "F": 13.5}}, "structure": {"cell": {"a": 9.671, "c": 3.894}, "sites": [["Li", "2a", 0, 0, 0], ["Tl", "8h", 0.2304, 0.4394, 0], ["F", "2b", 0, 0, 0.5], ["F", "8h", 0.1381, 0.1668, 0]], "relaxed_in": "r²SCAN", "starting_structure": "a calculated one from the Alexandria database"}, "ground_state": {"method": "r²SCAN", "program": "our DFT code", "energy_above_hull_meV_per_atom": 11, "magnetic_order": "none"}, "run_times": {"this_property": ["Our DFT code, r²SCAN single point with Bader charges (10 atoms, 320 k-points): 22 s on 4 vCPUs (Intel Xeon)."]}}